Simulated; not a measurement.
{"formula": "LiTlNd2Mo4O16", "space_group": "C2/c", "property": "point defect", "of": {"defect": "Nd on Li's site"}, "method": {"name": "DD-RSH-CAM supercell at one k-point, with the atoms held where r²SCAN left them after a search in PBEsol, and corrected for its size, with the 4f electrons of Nd held in the core, as many as Nd³⁺ has", "program": "VASP 6.6.1, with our DFT code for the band gap and the permittivities, and pydefect 0.10.1 for the correction", "known_error": "This sort of defect wasn't checked systematically, but donors' levels deeper than 0.1 eV were 0.4 eV from measured ones on average, and anion vacancies' 0.2 eV; any level at which the 4f shell of Nd gains or loses an electron is missing, and so is any charge that needs one."}, "notes": ["Charges from +2 to 0 were calculated, in a supercell of 144 atoms whose images lie 10.3 Å apart. There, at one mean-value k-point, away from Γ, VASP relaxed eleven defect structures with PBEsol, and then, with r²SCAN, the best at each charge that the defect held. A relaxation stops, often at its first step in the second functional, once it is predicted to gain under 4 meV more in the first or 8 meV in the second, and that gain is counted. One that runs out of steps may have up to 50 meV left. The size correction (after Kumagai and Oba) uses a static permittivity of 11.8 to 16.1 by axis.", "Only the nearest neighbours are listed, so longer bonds may be left out.", "The remaining notes are on the crystal's structure and ground state.", "Nd is calculated as trivalent, with its 4f electrons held in the core, so their moment and levels are left out. Its PAW file is pslibrary's, regenerated with an added f projector that was set by agreement with VASP.", "The gap in r²SCAN is usually too narrow, but the 4f levels that are left out, above all Pr's and Tb's, can really lie inside a wide gap, and make the real one narrower still.", "The ground state's values with spin–orbit coupling are our DFT code's without it, plus the changes that VASP finds in r²SCAN, since our DFT code can't add it with our PAW files that hold 4f electrons in the core."], "caution": "Some of these results are doubtful; see the notes after them.", "values": {"host_band_gap_eV": 4.75, "stable_charges": [2, 1, 0], "further_charges_may_be_stable": true, "transition_levels": [{"charges": "+2/+1", "above_valence_band_eV": 3.68, "below_conduction_band_eV": 1.07}, {"charges": "+1/0", "above_valence_band_eV": 4.62, "below_conduction_band_eV": 0.13}]}, "structure": {"cell": {"a": 5.331, "b": 12.956, "c": 19.656, "beta": 93.43}, "sites": [["Li", "4e", 0, 0.1848, 0.25], ["Tl", "4e", 0, 0.4649, 0.25], ["Nd", "8f", -0.0001, 0.3536, 0.0337], ["Mo", "8f", 0.0127, 0.2474, 0.6495], ["Mo", "8f", 0.0168, 0.0621, 0.0929], ["O", "8f", 0.1024, 0.0936, 0.3298], ["O", "8f", 0.1263, 0.3635, 0.8296], ["O", "8f", 0.1509, 0.1658, 0.0431], ["O", "8f", 0.1704, 0.2611, 0.5694], ["O", "8f", 0.2222, 0.044, 0.6022], ["O", "8f", 0.231, 0.2119, 0.715], ["O", "8f", 0.235, 0.1561, 0.8651], ["O", "8f", 0.2452, 0.4802, 0.5401]], "relaxed_in": "r²SCAN", "starting_structure": "a calculated one from the Materials Project"}, "ground_state": {"method": "r²SCAN", "program": "our DFT code", "energy_above_hull_meV_per_atom": 0, "magnetic_order_without_4f_moments": "none"}, "notes_on_the_results": {"notes": ["VASP then ran DD-RSH-CAM on three of the defect's structures and on the perfect cell, with the atoms held. Those are the states that were stable in r²SCAN or might become so, and the hybrid hasn't tested any other charge. The valence-band top is the perfect cell's highest level, moved by r²SCAN's step from its k-point to the true top, and the gap of 4.8 eV is DD-RSH-CAM's by our DFT code. These values leave out spin–orbit coupling, which hardly changes the ground state's gap. The 4f electrons of Nd are held in the core, so any band edge, level or trapping that they would bring is left out. DD-RSH-CAM's share of exact exchange falls from 100% at short range to 25% at long range, which is the inverse of the crystal's electronic permittivity, and is half way between at 0.4 Å. Where a band edge is made of d levels whose shell isn't full, DD-RSH-CAM's gap can be far too wide: by 1 to 3 eV in the monoxides from MnO to NiO (Liu et al., 2020, J. Phys.: Condens. Matter 32, 015502). In our tests it is 0.7 eV too wide in TiO₂, whose shell is empty, and in LiCoO₂, whose cobalt has no moment, it is 6.5 eV where HSE06 gives 4.2.", "As the Fermi level rises through the gap, the defect's charge goes from +2 to +1, then 0. (+2/+1) lies 3.68 eV above the valence-band top and 1.07 eV below the conduction-band bottom. (+1/0) lies 4.62 eV above the valence-band top and 0.13 eV below the conduction-band bottom. No negative state was found to be stable in the gap.", "Counting from the valence-band top, the study from r²SCAN's energies, in HSE06's gap of 3.8 eV, has (+2/+1) at 3.01 eV; (+1/0) at 3.53 eV. That puts (+2/+1) 0.80 eV and (+1/0) 0.28 eV below HSE06's conduction-band bottom.", "At a charge of +2, it has 6 O at 2.31 to 2.44 Å, where Li had 4 O at 2.01 to 2.05 Å. At a charge of +1, with one unpaired electron and 82% of the atoms' spin on one Mo, it has 6 O at 2.28 to 2.43 Å, where Li had 4 O at 2.01 to 2.05 Å. At a charge of 0, it has 6 O at 2.30 to 2.52 Å, where Li had 5 O at 2.01 to 2.68 Å.", "At a charge of +1, DD-RSH-CAM leaves a force of 3.4 eV/Å, net of any in the perfect cell, on an atom, so that state might gain up to some tenths of an eV by relaxing.", "No run was made at a negative charge, since the search stops where PBEsol shows no level of the defect's own for more electrons, so such a state isn't ruled out."]}, "run_times": {"this_property": ["Our DFT code, r²SCAN DFPT permittivity and Born charges with their ground state (48 atoms, 20 k-points, 72-point k-mesh for the field's response in a reduced basis): 22 min on 16 vCPUs (Intel Xeon).", "Our DFT code, RPA@r²SCAN dielectric matrix at one q-point with its ground state (48 atoms, 3 k-points, 2,827 empty bands, 100 eV screening cutoff): 8.2 min on 16 vCPUs (Intel Xeon).", "Our DFT code, DD-RSH-CAM single point (48 atoms, 12 k-points): 3.3 min on 32 vCPUs (Intel Xeon).", "Our DFT code, DD-RSH-CAM's screened stand-in single point with band energies (48 atoms, 12 k-points, bands at 2 k-points): 4.8 min on 32 vCPUs (Intel Xeon).", "Our DFT code, r²SCAN single point, 2 runs (48 atoms): 14 s (20 k-points) and 26 s (75 k-points) on 16 vCPUs (Intel Xeon).", "Our DFT code, HSE06 single point with band energies (48 atoms, 12 k-points, bands at 2 k-points): 4.5 min on 32 vCPUs (Intel Xeon).", "Our DFT code, r²SCAN single point with band energies (48 atoms, 45 k-points, bands at 4 k-points): 31 s on 16 vCPUs (Intel Xeon).", "Our DFT code, r²SCAN DFPT Γ-point phonons, permittivity and Born charges with their ground state (48 atoms, 20 k-points, 72-point k-mesh for the field's response in a reduced basis): 1.8 h on 16 vCPUs (Intel Xeon).", "pydefect, finite-size charge corrections, 10 runs: 2 to 4 s each on 4 vCPUs, summing to 30 s.", "Its runs, timed or not, include those on the perfect crystal, and the semilocal search for the defect's structures."]}}